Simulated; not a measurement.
{"formula": "Sr2SnSe3F2", "space_group": "Pnma", "property": "a calculation that gave no result", "of": {"calculation": "a core-hole calculation", "settings": {"element": "F", "functional": "hse06"}}, "method": {"name": "a core-hole calculation in HSE06, for the crystal as relaxed in r²SCAN", "program": "dft"}, "notes": ["The remaining notes are on the crystal's structure and ground state.", "The gap in r²SCAN is typically 20 to 30% too narrow, by our tests.", "With spin–orbit coupling a gap in r²SCAN is usually too narrow, so it needn't be nearer the real one than the gap without."], "caution": "The crystal's structure or ground state is in some doubt; see the notes after the results.", "structure": {"cell": {"a": 6.154, "b": 19.469, "c": 6.141}, "sites": [["Sr", "8d", 0.2458, 0.0688, 0.0042], ["Sn", "4c", 0.3517, 0.25, 0.4205], ["Se", "4c", 0.263, 0.25, 0.009], ["Se", "8d", 0.2418, 0.1301, 0.5122], ["F", "8d", 0.0013, 0.0007, 0.7465]], "relaxed_in": "r²SCAN", "starting_structure": "a measured one from the Crystallography Open Database"}, "ground_state": {"method": "r²SCAN", "program": "dft", "energy_above_hull_meV_per_atom": 0, "magnetic_order": "none"}, "notes_on_the_results": {"notes": ["The supercell needed more memory than a run is given here.", "The remaining notes are on the crystal's structure and ground state.", "The ground state's band edges weren't searched for again with spin–orbit coupling, so its gap with that may be too wide."]}, "run_times": {"this_calculation": ["HSE06 single point (32 atoms, 16 k-points): 62 s on 16 vCPUs (AMD EPYC).", "r²SCAN DFPT permittivity and Born charges with their ground state (32 atoms, 32 k-points, further k-points of its own for the field's response): 1.9 min on 16 vCPUs (AMD EPYC).", "pydefect, image-charge correction: 2 s on 4 vCPUs (AMD EPYC).", "HSE06 ΔSCF core-level binding energy from a ground state and a spin-polarised core-hole run, out of memory (128 atoms, 4 k-points): 84 s on 16 vCPUs (AMD EPYC).", "Together these used 70 vCPU-minutes."]}}